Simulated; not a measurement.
{"series": "Single impacts of Cl at 5 eV on bare Si(100), with buckled dimers (p(2×2)), after adding 13.5 F per nm², along the normal", "what_changes": "the aim", "about": "These values are gathered from the members' own records, and the series may have further members that aren't given here. A pair of members is compared in the methods that have both. The methods disagree on it if two put it in opposite orders, each by more than any stated margin, and it's otherwise too close to tell if one is within that margin. Signs are counted likewise. A percentage is null where the mean size is within the margin. Agreement between methods doesn't show that they're right.", "quantities": [{"quantity": "the share of its energy that the projectile takes away, in %", "methods_and_checks": ["Each value is from one trajectory of a neutral atom into a slab at rest, by Born–Oppenheimer dynamics in VASP in the functional that is named. It hasn't been checked against measurements. The periodic cells are small, which can change what leaves and the damage. Such cells were tested against much larger ones with Ar, on a learned potential. Where either cell lost an atom off its top, both lost as many in about 70%. The counts of broken bonds differed by 28% of their mean. Bonds are judged by distance."], "members": [{"member": "a point 0.1 Å from the highest Si atom", "note": "In r²SCAN: The Cl stays, and once relaxed lies 1.5 Å above the host's top, bonded to 1 Si (2.04 Å). Nothing leaves within 254 fs. Once relaxed, atoms of the slab that have moved by over 1 Å: none. The furthest move is 0.82 Å. Bonds between its remaining atoms that are broken: 1 Si–Si. New ones: none.", "r²SCAN": 0.0}, {"member": "point 1 of an evenly scattered sequence", "note": "In r²SCAN: The Cl is reflected, and keeps 0.11 eV (2.2% of its energy). Nothing else leaves within 329 fs. No bond is left broken or new. Its own record lists a doubt.", "r²SCAN": 2.2}]}, {"quantity": "the projectile's greatest depth beneath the host's highest atom, in Å", "methods_and_checks": ["Each value is from one trajectory of a neutral atom into a slab at rest, by Born–Oppenheimer dynamics in VASP in the functional that is named. It hasn't been checked against measurements."], "members": [{"member": "a point 0.1 Å from the highest Si atom", "r²SCAN": -1.39}, {"member": "point 1 of an evenly scattered sequence", "note": "Its own record lists a doubt.", "r²SCAN": -1.83}]}, {"quantity": "the greatest kinetic energy of any of the slab's atoms, in eV", "methods_and_checks": ["Each value is from one trajectory of a neutral atom into a slab at rest, by Born–Oppenheimer dynamics in VASP in the functional that is named. It hasn't been checked against measurements."], "members": [{"member": "a point 0.1 Å from the highest Si atom", "r²SCAN": 1.66}, {"member": "point 1 of an evenly scattered sequence", "note": "Its own record lists a doubt.", "r²SCAN": 1.36}]}, {"quantity": "the potential energy at the step with the greatest force on the projectile, in eV", "methods_and_checks": ["Single points in VASP on structures from one r²SCAN trajectory for each member, counted from the slab at rest and the projectile far away. All the methods share those structures, and what an impact leaves is partly chance, so their agreement doesn't make a jump between members a trend. No such energy has been checked against a measurement."], "members": [{"member": "a point 0.1 Å from the highest Si atom", "r²SCAN": 1.49, "r²SCAN+rVV10": 1.35, "PBEsol": 1.03, "RPBE": 1.9, "HSE06": 1.74}, {"member": "point 1 of an evenly scattered sequence", "note": "Its own record lists a doubt.", "r²SCAN": 2.15, "r²SCAN+rVV10": 2.04, "PBEsol": 1.87, "RPBE": 2.41}], "agreement": {"margin": 0.2, "all methods": {"on_each_member's_sign": {"agree": 2, "disagree": 0}, "on_each_pair's_order": {"agree": 1, "disagree": 0}}, "r²SCAN+rVV10 against r²SCAN": {"on_each_member's_sign": {"agree": 2, "disagree": 0}, "on_each_pair's_order": {"agree": 1, "disagree": 0}, "mean_difference": -0.125, "mean_absolute_difference_as_percent_of_the_mean_size": 6.9, "mean_absolute_difference_in_changes_between_members_as_percent_of_their_mean_size": 4.5}, "PBEsol against r²SCAN": {"on_each_member's_sign": {"agree": 2, "disagree": 0}, "on_each_pair's_order": {"agree": 1, "disagree": 0}, "mean_difference": -0.37, "mean_absolute_difference_as_percent_of_the_mean_size": 20.3, "mean_absolute_difference_in_changes_between_members_as_percent_of_their_mean_size": 27.3}, "RPBE against r²SCAN": {"on_each_member's_sign": {"agree": 2, "disagree": 0}, "on_each_pair's_order": {"agree": 1, "disagree": 0}, "mean_difference": 0.335, "mean_absolute_difference_as_percent_of_the_mean_size": 18.4, "mean_absolute_difference_in_changes_between_members_as_percent_of_their_mean_size": 22.7}}}]}